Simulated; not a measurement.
{"formula": "NiRhF6", "space_group": "R-3", "property": "electronic permittivity and Born charges", "method": {"name": "HSE06 perturbation theory, with the ions held, on the structure from r²SCAN+U (U = 2.4 eV on Ni), in its magnetic order", "program": "dft", "known_error": "In our tests of HSE06 on 15 magnetic insulators, beside four in which it gave no value or didn't finish, the electronic permittivity was typically 6% from the measured one, and no crystal's mean error was much over 10%, except in two compounds of Eu, whose values were 20 and 51% too high, but no tested crystal had a moment on a 4d or 5d metal."}, "notes": ["The indices and the reflectance, at normal incidence, hold well below the gap and above the vibrations, and the polarisability is by Clausius and Mossotti's relation. A single permittivity is a mean over directions, and the single index and the reflectance follow from the mean electronic permittivity. The principal indices are listed lowest first, and the birefringence is their spread.", "Tensors have x along a and y in the plane of a and b, and a Born tensor is that of the atom at its site's listed position, with a row for each direction of the field.", "The structure's stability wasn't tested in HSE06.", "The remaining notes are on the crystal's structure and ground state.", "r²SCAN+U can choose the wrong magnetic order, or give one to a crystal that really has none."], "caution": "Some of these results are doubtful; see the notes after them.", "structure": {"cell": {"a": 4.933, "c": 13.535}, "sites": [["Ni", "3a", 0, 0, 0], ["Rh", "3b", 0, 0, 0.5], ["F", "18f", 0.01, 0.3584, 0.2495]], "relaxed_in": "r²SCAN+U (U = 2.4 eV on Ni)", "starting_structure": "a calculated one from the Materials Project"}, "values": {"electronic_permittivity": 3.16, "refractive_index": 1.78, "principal_refractive_indices": [1.765, 1.765, 1.806], "birefringence": 0.041, "reflectance_below_the_gap": 0.079, "electronic_polarisability_Å3_per_formula_unit": 9.51, "electronic_permittivity_tensor": [[3.12, 0, 0], [0, 3.12, 0], [0, 0, 3.26]], "born_charges_e": [{"site": "Ni", "mean": 2.44, "tensor": [[2.36, -0.46, 0], [0.46, 2.36, 0], [0, 0, 2.61]]}, {"site": "Rh", "mean": 3.91, "tensor": [[3.88, 0.45, 0], [-0.45, 3.88, 0], [0, 0, 3.97]]}, {"site": "F", "mean": -1.06, "tensor": [[-1.07, -0.55, 0.62], [-0.55, -1.01, 0.54], [0.64, 0.57, -1.1]]}]}, "ground_state": {"method": "r²SCAN+U", "program": "dft", "energy_above_hull_meV_per_atom": 0, "magnetic_order": "ferromagnetic"}, "notes_on_the_results": {"notes": ["Where the gap without exact exchange is narrow or closed, as it is here, HSE06's electronic permittivity can be far off.", "The remaining notes are on the crystal's structure and ground state.", "The crystal has moments on Rh, which has no U, and in our tests on such compounds the gap in r²SCAN+U was typically a third of HSE06's.", "The ground state leaves out spin–orbit coupling, which is strong on Rh, and can change or remove the moments, and with them the order and any gap."]}, "run_times": {"this_property": ["HSE06 single point (8 atoms, 98 k-points, spin-polarised): 52 s on 16 vCPUs (AMD EPYC).", "HSE06 DFPT permittivity and Born charges with their ground state (8 atoms, 98 k-points, 128-point k-mesh for the field's response in a reduced basis, 3×3×3 k-mesh for the exact exchange in that response, spin-polarised): 24 min on 32 vCPUs (AMD EPYC).", "Together these used 13 vCPU-hours."]}}